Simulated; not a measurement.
{"property": "core-level binding energies and their shifts (XPS)", "surface": "bare Co(0001)", "species": "O2 (oxygen), adsorbed whole. 1 of its O is bonded to 1 Co of the surface; 1 of its O is bonded to 2 Co of the surface.", "structure_from": "r²SCAN+rVV10 in our DFT code relaxed it, after a search with a learned potential. It's the lowest structure found in which the adsorbate stays whole, but the search also met a lower product of a reaction. In that functional it lies at -1.97 eV from the clean slab and the free adsorbate.", "series": ["Core levels after adsorption of light diatomic gases on bare Co(0001), changing the molecule", "Core levels after adsorption of oxidants on bare Co(0001), changing the oxidant", "Core levels after adsorption of O2 on the close-packed faces of bare metals, changing the metal", "Core levels after adsorption of O2 on the metals, nitrides and oxides that meet in selective deposition, changing the surface"], "slab": "The slab was cut from the bulk crystal, with 4 atomic layers. The lowest 2 are held at the bulk's places. Here its cell has 64 Co and 2 O in all, on 0.84 nm², which makes 1.19 of the added species per nm².", "definition": "A binding energy is the energy that takes one electron out of that atom's core shell, with the other electrons relaxed and the nuclei held, as in the main line of an X-ray photoelectron spectrum (XPS). It counts from the Fermi level. For a shift from a gas, the clean face's work function is added. A shift is this line less the other, so that a positive one is a higher binding energy. Its initial-state part is the change in the depth of the shell's Kohn–Sham level without a hole, and its final-state part is the rest, which is negative where the hole is better screened. Satellites, multiplets and vibrations are left out.", "method": "Plane-wave PAW DFT in VASP 6.6.1, in r²SCAN, RPBE and PBEsol, all on that one structure, with a cutoff of 450 eV, real-space projectors, Gaussian smearing of 0.15 eV, a shifted 3×3 mesh, and the Coulomb kernel cut off across the vacuum. The PAW files are Co and O. Each energy is the difference of two self-consistent total energies, with and without the hole (ΔSCF). The hole is spherical and has no spin, and the rest of the core is frozen. The runs are spin-polarised, with a free moment. The electron goes to the Fermi level. Our own classical correction, for a charge and its mirror image with the calculated dipole, takes out the repulsion of the hole's periodic images. Charges are Bader's, from critic2, and count the hole's own. They're only a rough guide to a shift, since a hole makes its atom's basin swell, and the border between two atoms of one element moves easily. So a species' gain of Bader electrons overstates what the hole draws from the slab, most of all where its atom is bonded to the surface. A bond here is a distance within about 0.4 Å of the sum of two covalent radii.", "scale": "The calculation gives only differences, so each functional is made to match one measured line of each element, which no shift depends on: O 1s at 539.9 eV in H2O gas (as given by Ozaki et al., 2016); Co 2p3/2 at 778.06 eV from the Fermi level in CoTe₂ (as given by Shelke et al., 2025).", "known_errors": "Our lab check was on faces of metals, clean and with atoms or small molecules. r²SCAN missed 19 measured shifts of the substrate's own top atoms by 0.07 eV on average, or 20% of their mean size (RPBE by 0.06 eV and PBEsol by 0.06 eV), and by 0.1 at most, and had the right sign in 15 of the 15 of 0.2 eV or more. It missed 34 binding energies by 0.20 eV on average, or 0.05% (RPBE by 0.26 eV and PBEsol by 0.27 eV), and by 0.7 at most. In a change of those from one species or surface to another it missed by 0.29 eV, or 23% of the changes' mean size. That met our own marks. The scale of Co is set in a metallic crystal, and carries over to other materials less well. On such scales r²SCAN's binding energies of gases were off from measurements by -0.1 to +0.1 eV for Sn, -1.2 to -0.3 eV for Ti, -1.1 to -0.3 eV for Cr, +0.3 to +0.4 eV for Fe and +0.2 to +0.9 eV for Co (at most 0.3%), and no other element was tested. A distance between such a line and another element's has that error too, and shifts between like compounds should be surer. On the molecules by which we chose the PAW files, r²SCAN's shifts differed on average from those of all-electron PySCF, whose whole core relaxes, by 0.03 eV for O (2%; 8 molecules; 0.05 eV in the final-state part alone) and 0.04 eV for Co (5%; 2 molecules; 0.17 eV in the final-state part alone). In tests on Al, Cu or Ru, a line moved by 0.02 eV on average and 0.07 at most with the holes twice as far apart, at the same coverage (6 holes, in PBEsol); by 0.01 eV on average and 0.02 at most with a finer k-mesh (6 holes, in PBEsol); by 0.04 eV on average and 0.14 at most with a cutoff of 600 eV and exact projectors (6 holes, in r²SCAN). At the top of a tall species the holes' distance moved one by 0.11 eV. No thicker slab of a metal was tested. No shift of a surface species from a free molecule was checked against measurements, and such a one also has the error of the face's vacuum level. The lines are for this coverage, and include the field of the species in the other cells. In three PBEsol tests outside metals, a quarter of the coverage moved a line by 0.14 to 0.37 eV, or 14 to 27% of the species' change to the vacuum level. A line also depends on its structure: bonds 0.02 Å shorter moved one molecule's Hf 4f by 0.22 eV.", "substrate": {"about": "Its own lines are of a hole in a supercell of 36 atoms of the bulk crystal, at the slab's calculated lattice. The scales' crystals have lattices of their own, so even a pure metal's line can differ a little from the one that sets its scale.", "binding_energy_eV": {"Co 2p3/2": {"r²SCAN": 778.42, "RPBE": 778.29, "PBEsol": 778.35}}, "clean_face's_work_function_eV": {"r²SCAN": 5.01, "RPBE": 4.78, "PBEsol": 5.1}, "work_function_with_the_species_in_r²SCAN_eV": 5.38}, "lines": [{"line": "O 1s", "atom": "O1", "which_is": "O in O2, bonded to O, and to 2 Co of the surface", "atoms_like_it_with_itself": 1, "bond_lengths_ang": {"O": [1.49], "surface Co": [1.92, 1.92]}, "height_over_the_clean_face's_outermost_heavy_atom_ang": 1.5, "binding_energy_eV": {"r²SCAN": 530.75, "RPBE": 530.85, "PBEsol": 531.06}, "shifts": [{"from": "free H2O's O bonded to 2 H", "eV": {"r²SCAN": -4.14, "RPBE": -4.27, "PBEsol": -3.74}, "initial-state_part_in_r²SCAN_eV": 2.13, "final-state_part_in_r²SCAN_eV": -6.27}], "in_r²SCAN": {"bader_charge_without_and_with_the_hole_e": [-0.57, -0.44], "species'_gain_of_bader_electrons_with_the_hole": 0.81, "moment_without_and_with_the_hole_muB": [0.16, 0.02], "correction_for_the_hole's_images_already_included_eV": 0.0}}, {"line": "O 1s", "atom": "O2", "which_is": "O in O2, bonded to O, and to Co of the surface", "atoms_like_it_with_itself": 1, "bond_lengths_ang": {"O": [1.49], "surface Co": [1.78]}, "height_over_the_clean_face's_outermost_heavy_atom_ang": 1.9, "binding_energy_eV": {"r²SCAN": 529.94, "RPBE": 530.03, "PBEsol": 530.21}, "shifts": [{"from": "free H2O's O bonded to 2 H", "eV": {"r²SCAN": -4.95, "RPBE": -5.09, "PBEsol": -4.59}, "initial-state_part_in_r²SCAN_eV": 1.67, "final-state_part_in_r²SCAN_eV": -6.62}], "in_r²SCAN": {"bader_charge_without_and_with_the_hole_e": [-0.46, -0.38], "species'_gain_of_bader_electrons_with_the_hole": 0.84, "moment_without_and_with_the_hole_muB": [0.21, -0.02], "correction_for_the_hole's_images_already_included_eV": 0.0}}, {"line": "Co 2p3/2", "atom": "Co3", "which_is": "surface Co bonded to 9 Co, and to O of the species", "atoms_like_it_with_itself": 3, "bond_lengths_ang": {"Co": "2.41 to 2.63", "species O": [1.92]}, "height_over_the_clean_face's_outermost_heavy_atom_ang": 0.1, "doubt": "The atom has a moment, so its measured line is split by the hole's spin, and this is only about the mean of those parts.", "binding_energy_eV": {"r²SCAN": 778.39, "RPBE": 778.23, "PBEsol": 778.28}, "shifts": [{"from": "the substrate's own line", "eV": {"r²SCAN": -0.03, "RPBE": -0.06, "PBEsol": -0.07}, "initial-state_part_in_r²SCAN_eV": -0.08, "final-state_part_in_r²SCAN_eV": 0.05}], "in_r²SCAN": {"bader_charge_without_and_with_the_hole_e": [0.22, 0.08], "moment_without_and_with_the_hole_muB": [1.89, 0.58], "range_of_the_like_atoms'_initial-state_shifts_from_this_one_eV": [0.0, 0.24], "correction_for_the_hole's_images_already_included_eV": 0.0}}], "agreement_of_the_functionals": {"shifts_whose_sign_they_agree_on": 2, "shifts_whose_sign_they_disagree_on": 0, "other_shifts_within_0.1_eV_of_zero_in_one_or_more": 1, "their_mean_span": "0.36 eV, or 12% of the shifts' mean size"}, "clean_face's_top_atoms'_binding_energies_in_r²SCAN_eV": ["Co bonded to 9 Co, 0.0 Å deep: 778.28", "Co bonded to 12 Co, 1.9 Å deep: 778.47"], "structure": {"about": "In Å, with z along the outward normal. The atoms with lines are numbered, and the rest of the species and the slab's nearest atoms follow.", "cell_ang": [[9.853, 0.0, 0.0], [-4.927, 8.533, 0.0], [0.0, 0.0, 18.0]], "atoms": ["O1 0.00 0.00 0.00", "O2 -0.01 1.45 0.38", "Co3 -1.26 -0.21 -1.44", "Co 0.00 2.10 -1.28", "Co 1.26 -0.21 -1.44", "Co -2.47 -2.29 -1.56", "Co -1.23 -1.55 -3.46", "Co 0.00 0.59 -3.38", "Co -3.69 -0.14 -1.56", "Co -2.45 0.56 -3.46", "Co 0.00 -2.34 -1.56", "Co -2.47 1.99 -1.56", "Co 2.47 1.99 -1.56", "Co -3.70 -1.57 -3.48", "Co 1.22 -1.55 -3.46", "Co -1.22 4.14 -1.56", "Co -1.23 2.70 -3.46", "Co 1.23 4.14 -1.56"]}, "run_times": ["the ground state of a slab in VASP, in PBEsol and then RPBE and then r²SCAN (66 atoms): 4,006 s on 16 vCPUs (Intel Xeon).", "a core hole of a slab in VASP, in PBEsol and then RPBE and then r²SCAN, 3 runs (66 atoms): 3,523 to 6,079 s each on 16 vCPUs (AMD EPYC)."]}